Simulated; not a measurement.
{"formula": "PdAuZn4", "space_group": "C2/m", "property": "Bader charges", "method": {"name": "r²SCAN, with Bader's analysis of the density", "program": "our DFT code", "known_error": "In our tests on over 100 crystals, our DFT code's and VASP's mean charges of an element differed by 0.01 e in the median, and by about 0.3 e at most, in perchlorates, where our DFT code's match a calculation with all the electrons."}, "notes": ["A Bader charge is not an oxidation state: in a salt it's usually smaller, and in an alloy it also counts how the atoms share the space.", "Our own script averages the atoms' charges, and gives any maximum of the density on a bond between two like atoms of a non-metal or metalloid to those atoms.", "Electrons between the atoms, as in an electride, count as an atom's unless the density has a maximum there.", "The values leave out spin–orbit coupling."], "structure": {"cell": {"a": 5.316, "b": 7.234, "c": 5.31, "beta": 113.73}, "sites": [["Pd", "2a", 0, 0, 0], ["Au", "2d", 0, 0.5, 0.5], ["Zn", "8j", 0.2471, 0.3095, 0.2417]], "relaxed_in": "r²SCAN", "starting_structure": "a calculated one from the Alexandria database"}, "values": {"mean_charges_e": {"Pd": -0.58, "Au": -0.81, "Zn": 0.35}, "mean_basin_volumes_Å3": {"Pd": 18.3, "Au": 21.3, "Zn": 13.5}}, "ground_state": {"method": "r²SCAN", "program": "our DFT code", "energy_above_hull_meV_per_atom": 101, "magnetic_order": "none"}, "run_times": {"this_property": ["Our DFT code, r²SCAN single point with Bader charges (6 atoms, 1,089 k-points): 72 s on 4 vCPUs (Intel Xeon)."]}}